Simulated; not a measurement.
{"formula": "RhAu6Zn12", "space_group": "R-3m", "property": "Mössbauer parameters", "of": {"nucleus": "197Au"}, "method": {"name": "r²SCAN", "program": "dft", "known_error": "Those of linear gold(I) were 11 to 38% too small, and those of square-planar gold(III) up to 1.9 mm/s off, most of all where the measured one is near zero."}, "notes": ["Spin–orbit coupling is left out, which can move the gradients at and beside Au. In our tests it moved some heavy elements' by next to nothing, and Bi's in Bi₂Se₃ by over half."], "values": {"sites": {"Au": {"isomer_shift_mm_per_s": null, "quadrupole_splitting_mm_per_s": -2.51, "Vzz_1e21_V_per_m2": -22.5, "asymmetry": 0.58, "Vzz_axis": "at right angles to c (towards a neighbouring Rh)"}}}, "structure": {"cell": {"a": 10.051, "c": 10.509}, "sites": [["Rh", "3a", 0, 0, 0], ["Au", "18h", 0.1596, 0.8404, 0.0575], ["Zn", "18h", 0.0917, 0.9083, 0.8147], ["Zn", "18h", 0.099, 0.901, 0.392]], "relaxed_in": "r²SCAN", "starting_structure": "a calculated one from the Alexandria database"}, "ground_state": {"method": "r²SCAN", "program": "dft", "energy_above_hull_meV_per_atom": 91, "magnetic_order": "none"}, "notes_on_the_results": {"notes": ["The parameters are for atoms at rest. Velocities are for the γ ray of 77.3 keV. The splitting has the sign of eQVzz, for the ground level's tabulated quadrupole moment Q of +547 mb (Stone, IAEA, INDC(NDS)-0833, 2021).", "At Au the isomer shift comes out as +2.41 mm/s.", "By Löwdin's projections in the DFT code, Au's d orbitals hold 9.78 electrons, and dxy + dx²−y² − (dxz + dyz)/2 − dz² is +0.04, with z along the axis of Vzz. These counts move charge from anions to cations, so they compare only between sites with like neighbours, and to about 0.03 electron. A positive imbalance makes Vzz more positive, but uneven p orbitals, which aren't counted, often outweigh it.", "The isomer shift is against a source in Pt, from the density at the nucleus by a straight line that is fitted to the measured shifts of 12 sites. It misses those by nearly a fifth of their range, so the shift isn't given as a value."]}, "run_times": {"this_property": ["r²SCAN single point with electric field gradients (19 atoms, 686 k-points): 2.4 min on 4 vCPUs (Intel Xeon).", "r²SCAN single point with electric field gradients on a coarser k-mesh as a check (19 atoms, 275 k-points): 69 s on 4 vCPUs (Intel Xeon).", "r²SCAN single point (19 atoms, 275 k-points): 12 s on 16 vCPUs (AMD EPYC).", "Together these used 17 vCPU-minutes."]}}